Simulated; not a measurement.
{"formula": "K5TeO6", "space_group": "C2/m", "property": "orbital make-up of the electronic states", "method": {"name": "r²SCAN, with Löwdin's projections of the states", "program": "our DFT code", "known_error": "In our tests on 61 crystals, our DFT code and VASP agreed within 0.05 eV on a centre and 1 point on a share nine times in ten, but another choice of orbitals often changes a share by 10 to 60% of itself, and typically moves a centre by 0.1 eV, or by 0.3 for an early metal's d and 0.7 for a metal's p."}, "notes": ["Our DFT code projects the states on free atoms' orbitals, made orthogonal by Löwdin's method, and our own script averages over energy, so counts and shares are approximate.", "A shell's centre is the mean energy of the middle 80% of its filled states, over all its element's atoms, and its marks are the means around their 10% and 90% points. Its count includes its share of the bonds, so a formally empty shell has one too.", "What a shell has below the lowest energy that is counted, as in the 2s bands of N, O and F, is left out, so its count can be short.", "Energies are from the Fermi level, and states are counted down to −12 eV, or −17 for K 3p and Te 5s. A shell may have gaps between its marks, so its centre is a mean and needn't be a level. Weight in a distant band can pull a mark far out, and the centre too.", "Densities of states are of both spins, and are converged to about 5%, except beside narrow peaks and in dips. Those at the Fermi level are averaged over about 0.1 eV, so beside a steep edge they take in its tail.", "The empty d shell of K isn't projected on, though those of Ca, Sr and Ba are. So the other atoms' figures take in part of that weight, and can read up to about a fifth higher than they would beside one of those three.", "The rest of the states lies in shells that aren't named, such as most elements' outer s, or in no orbital, as between the atoms. Most metals' empty p shells aren't projected on, so their neighbours' counts and shares take in part of that weight.", "These states are calculated without spin–orbit coupling, which would split Te 5p.", "The remaining notes are on the crystal's structure and ground state.", "Without a U, r²SCAN can turn an insulating oxide or halide with moments into a metal.", "r²SCAN can give a metal moments that are too large, or that the real one lacks, and can choose the wrong order."], "caution": "The crystal's structure or ground state is in some doubt; see the notes after the results.", "structure": {"cell": {"a": 6.485, "b": 11.028, "c": 6.272, "beta": 111.16}, "sites": [["K", "2a", 0, 0, 0], ["K", "4g", 0, 0.3279, 0], ["K", "4h", 0, 0.1662, 0.5], ["Te", "2d", 0, 0.5, 0.5], ["O", "4i", 0.3205, 0, 0.6902], ["O", "8j", 0.1887, 0.3749, 0.6951]], "relaxed_in": "r²SCAN", "starting_structure": "a calculated one from the Alexandria database"}, "values": {"filled_shells": {"K 3p": {"electrons_per_atom": 6.0, "centre_eV": -12.4, "lower_mark_eV": -12.9, "upper_mark_eV": -11.9}, "Te 5s": {"electrons_per_atom": 0.7, "centre_eV": -8.44, "lower_mark_eV": -9.0, "upper_mark_eV": -8.3}, "Te 5p": {"electrons_per_atom": 1.2, "centre_eV": -4.43, "lower_mark_eV": -4.5, "upper_mark_eV": -4.3}, "O 2p": {"electrons_per_atom": 5.1, "centre_eV": -1.57, "lower_mark_eV": -4.3, "upper_mark_eV": -0.4}}, "states_at_the_fermi_level_per_eV_per_atom": 0.74, "mean_states_per_eV_per_atom_in_ranges_from_the_fermi_level": {"−1.5 to 0 eV": 1.03, "−0.3 to 0 eV": 0.58, "0 to 0.3 eV": 0.28, "0 to 1.5 eV": 0.057}, "shares_at_the_fermi_level_percent": {"O 2p": 97, "the rest": 3}, "states_at_the_fermi_level_per_eV_per_atom_of_its_element": {"Te 5s": 0.0, "Te 5p": 0.001, "O 2p": 1.44}}, "ground_state": {"method": "r²SCAN", "program": "our DFT code", "energy_above_hull_meV_per_atom": 41, "magnetic_order": "ferromagnetic", "kind_of_order_is_decided_in_this_method": false}, "notes_on_the_results": {"notes": ["Within 1.5 eV of the Fermi level the density of states, per eV and atom and averaged over about 0.1 eV, is highest (1.55) at −1.05 eV. It stays above half of that from −1.63 to −0.43 eV, which reaches beyond those 1.5 eV. Within 1.5 eV of the Fermi level it is lowest (0.000) at the upper end of that range.", "The remaining notes are on the crystal's structure and ground state.", "The magnetic order is undecided, since the lowest states are too close to rank with confidence.", "The ground state's Fermi level lies about 0.1 eV below a gap of about 2.7 eV, with 1 hole between them for every 12 atoms."]}, "run_times": {"this_property": ["Our DFT code, r²SCAN single point with density of states (12 atoms, 294 k-points, 1,859-point k-mesh for the density of states, spin-polarised): 74 s on 16 vCPUs (AMD EPYC)."]}}